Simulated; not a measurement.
{"formula": "CaYbNBr", "space_group": "R3m", "property": "electric field gradients and quadrupole couplings", "method": {"name": "r²SCAN", "program": "dft", "known_error": "In our tests on 74 crystals, 83 quadrupole couplings of various elements lay typically 10% from the measured ones, and within 25% four times in five, though small ones can be far off."}, "notes": ["The gradients are for atoms at rest. Vzz is the tensor's principal value of largest size. A coupling is the size of eQVzz/h, for the isotope's tabulated quadrupole moment Q (Stone, IAEA, INDC(NDS)-0833, 2021).", "Spin–orbit coupling is left out, which can move the gradients at and beside Yb. In our tests it moved some heavy elements' by next to nothing, and Bi's in Bi₂Se₃ by over half.", "The remaining notes are on the crystal's structure and ground state.", "r²SCAN binds trivalent Yb too weakly, by about 0.6 eV for each Yb atom beyond its usual error, and divalent YbCl₂ by 0.4, in our tests against measurement.", "r²SCAN puts ytterbium's filled 4f states too high, so the real gap may be much wider than r²SCAN's."], "values": {"sites": {"Ca": {"Vzz_1e21_V_per_m2": 1.11, "asymmetry": 0.0, "isotope": "43Ca", "quadrupole_coupling_size_MHz": 1.09, "highest_NQR_line_MHz": 0.234}, "Yb": {"Vzz_1e21_V_per_m2": null}, "N": {"Vzz_1e21_V_per_m2": 0.89, "asymmetry": 0.0, "isotope": "14N", "quadrupole_coupling_size_MHz": 0.438, "highest_NQR_line_MHz": 0.329}, "Br": {"Vzz_1e21_V_per_m2": 10.4, "asymmetry": 0.0, "Vzz_axis": "along c", "isotope": "79Br", "quadrupole_coupling_size_MHz": 77.6, "highest_NQR_line_MHz": 38.8}}}, "structure": {"cell": {"a": 3.66, "c": 20.568}, "sites": [["Ca", "3a", 0, 0, 0], ["Yb", "3a", 0, 0, 0.4524], ["N", "3a", 0, 0, 0.7296], ["Br", "3a", 0, 0, 0.2269]], "relaxed_in": "r²SCAN", "starting_structure": "a calculated one from the Open Quantum Materials Database"}, "ground_state": {"method": "r²SCAN", "program": "dft", "energy_above_hull_meV_per_atom": 32, "magnetic_order": "none"}, "notes_on_the_results": {"notes": ["In 10²¹ V/m², Vzz comes out as +12.9 (asymmetry 0.00) at Yb. That isn't given as a value, since the f shell may be partly filled, and this calculation can't be relied on for which of its orbitals are filled.", "By Löwdin's projections, Br's p orbital along the axis of Vzz holds 1.73 electrons, and the two across it 1.81 each on average. These counts move charge from anions to cations, so they compare only between sites with like neighbours, and to about 0.03 electron. In our tests an imbalance of under 0.2 electron followed the gradient poorly.", "The remaining notes are on the crystal's structure and ground state.", "Spin–orbit coupling takes the ground state's density of states at the Fermi level from 0.00 to 2.32 per eV per atom."]}, "run_times": {"this_property": ["r²SCAN single point with electric field gradients (4 atoms, 500 k-points): 16 s on 4 vCPUs (Intel Xeon).", "r²SCAN single point (4 atoms, 500 k-points): 15 s on 4 vCPUs (Intel Xeon).", "Together these used 2.1 vCPU-minutes."]}}